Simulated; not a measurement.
{"formula": "BaSb2B2O7", "space_group": "R32", "property": "point defect", "of": {"defect": "Sn on Sb's site"}, "method": {"name": "HSE06 supercell at one k-point, with the atoms held where r²SCAN left them after a search in PBEsol, and corrected for its size", "program": "VASP 6.6.1, with our DFT code for the band gap and the permittivities, and pydefect 0.10.1 for the correction", "known_error": "Twenty donors' levels were 0.13 eV from measured ones on average, but the eight deeper than 0.1 eV were 0.3 off and the worst 1.2; it binds localised holes less deeply than our study in r²SCAN, by up to 2 eV in the widest gaps."}, "notes": ["Charges from +1 to −1 were calculated, in a supercell of 72 atoms whose images lie 10.2 Å apart. There, at one mean-value k-point, away from Γ, VASP relaxed eight defect structures with PBEsol, and then, with r²SCAN, the best at each charge that the defect held. A relaxation stops, often at its first step in the second functional, once it is predicted to gain under 4 meV more in the first or 8 meV in the second, and that gain is counted. One that runs out of steps may have up to 50 meV left. The size correction (after Kumagai and Oba) uses a static permittivity of 12.1 to 14.1 by axis.", "VASP then ran HSE06 on four of the defect's structures and on the perfect cell, with the atoms held. Those are the states that were stable in r²SCAN or might become so, and the hybrid hasn't tested any other charge. The valence-band top is the perfect cell's highest level, moved by r²SCAN's step from its k-point to the true top, and the gap of 3.6 eV is HSE06's by our DFT code. These values leave out spin–orbit coupling, which hardly changes the ground state's gap.", "Only the nearest neighbours are listed, so longer bonds may be left out.", "The remaining notes are on the crystal's structure and ground state.", "The gap in r²SCAN is typically 20 to 30% too narrow, by our tests."], "caution": "Some of these results are doubtful; see the notes after them.", "values": {"host_band_gap_eV": 3.59, "stable_charges": [1, 0, -1], "transition_levels": [{"charges": "+1/0", "above_valence_band_eV": 1.15, "below_conduction_band_eV": 2.44}, {"charges": "0/-1", "above_valence_band_eV": 1.3, "below_conduction_band_eV": 2.29}]}, "structure": {"cell": {"a": 5.102, "c": 22.035}, "sites": [["Ba", "3a", 0, 0, 0], ["Sb", "6c", 0, 0, 0.209], ["B", "6c", 0, 0, 0.4337], ["O", "3b", 0, 0, 0.5], ["O", "18f", 0.0282, 0.5672, 0.0749]], "relaxed_in": "r²SCAN", "starting_structure": "a calculated one, made by putting other elements into a structure from the Materials Project or the Crystallography Open Database and relaxing it with the learned potential PET-OMat"}, "ground_state": {"method": "r²SCAN", "program": "our DFT code", "energy_above_hull_meV_per_atom": 8, "magnetic_order": "none"}, "notes_on_the_results": {"notes": ["As the Fermi level rises through the gap, the defect's charge goes from +1 to 0, then −1. (+1/0) lies 1.15 eV above the valence-band top and 2.44 eV below the conduction-band bottom. (0/−1) lies 1.30 eV above the valence-band top and 2.29 eV below the conduction-band bottom.", "Counting from the valence-band top, the study from r²SCAN's energies, in the same gap, has (+1/0) unsettled at 0.87 eV; (0/−1) at 1.46 eV. That study's energy at a charge of 0 isn't plain r²SCAN's, whose self-interaction tends to spread a carrier. The trapped hole's energy is taken from its orbital, as calculated in the same structure without that carrier.", "At a charge of −1, it has 3 O at 2.04 Å, where Sb had 3 O at 1.95 Å. At a charge of 0, with one unpaired electron and 44% of the atoms' spin on one Sn, it has 3 O at 1.98 Å, where Sb had 3 O at 1.95 Å. At a charge of +1, it has 4 O at 1.93 to 2.12 Å, where Sb had 3 O at 1.95 Å, and lies 0.5 Å off the site.", "With self-interaction taken out, the study in r²SCAN traps a hole 1.46 eV from the valence-band top, at a charge of 0. Methods can differ by half an eV or more on such a carrier, even on one structure.", "The charge 0 is stable by only 0.08 eV, which is within this method's error, so it may not be stable at all. HSE06 often makes so wide a gap too narrow, by a few tenths of an eV or, in the widest, by over 2 eV, so levels may lie further from one edge or both than is given, and one just inside the true gap may be missed."]}, "run_times": {"this_property": ["Our DFT code, r²SCAN single point (12 atoms, 64 k-points): 6 s on 4 vCPUs (AMD EPYC).", "Our DFT code, HSE06 single point with band energies (12 atoms, 64 k-points, bands at 4 k-points): 79 s on 16 vCPUs (Intel Xeon).", "Our DFT code, r²SCAN single point with band energies (12 atoms, 108 k-points, bands at 4 k-points): 10 s on 4 vCPUs (Intel Xeon).", "Our DFT code, r²SCAN DFPT Γ-point phonons, permittivity and Born charges with their ground state (12 atoms, 64 k-points, further k-points of its own for the field's response): 96 s on 4 vCPUs (Intel Xeon Platinum 8175M).", "Our DFT code, r²SCAN DFPT Γ-point phonons with their ground state (12 atoms, 196 k-points): 26 s on 16 vCPUs (Intel Xeon).", "pydefect, finite-size charge corrections, 15 runs: 2 to 6 s each on 4 vCPUs, summing to 43 s.", "Its runs, timed or not, include those on the perfect crystal, and the semilocal search for the defect's structures."]}}